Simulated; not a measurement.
{"formula": "Mg2CdSe3", "space_group": "Cc", "property": "core-level binding energy in X-ray photoemission", "of": {"line": "Mg 2p3/2"}, "method": {"name": "HSE06 without the valence electrons' spin–orbit coupling, with a core electron taken out of one atom in a supercell of 36 atoms, and the valence electrons relaxed (ΔSCF)", "program": "dft", "known_error": "In our tests without moments, this calculation in HSE06 missed 25 measured lines of B to Ti by 0.45 eV on average, mostly on the low side."}, "notes": ["The hole leaves the supercell charged. The DFT code adds 0.43 eV for its periodic images, with the electrons' permittivity of 4.8 that it gives in r²SCAN.", "Counted from the valence band's top, an energy tells as much of that top as of the atom's charge, and a spectrum that is counted from the Fermi level would lie higher.", "The sites of Mg are numbered as the structure lists them, and a value without a site is the mean over its atoms.", "The energies are the calculation's own, with no measured line to set their scale. In the supercell, the DFT code's search for a lower state of the electrons was off. Satellites, vibrations and surfaces are left out.", "The remaining notes are on the crystal's structure and ground state.", "The gap in r²SCAN+rVV10 is typically 20 to 30% too narrow, by our tests."], "structure": {"cell": {"a": 7.327, "b": 12.691, "c": 7.33, "beta": 109.48}, "sites": [["Mg", "4a", 0, 0.0828, 0], ["Mg", "4a", 0.0017, 0.2488, 0.5], ["Cd", "4a", 0.0019, 0.415, 0.001], ["Se", "4a", 0.3707, 0.0874, 0.1184], ["Se", "4a", 0.373, 0.2552, 0.6287], ["Se", "4a", 0.385, 0.4168, 0.129]], "relaxed_in": "r²SCAN+rVV10", "starting_structure": "a calculated one from the Alexandria database"}, "values": {"binding_energy_from_the_valence_band_top_eV": 48.86, "binding_energy_from_the_valence_band_top_by_site_eV": {"Mg1": 48.86, "Mg2": 48.86}, "counted_from": "the valence band's top"}, "ground_state": {"method": "r²SCAN+rVV10", "program": "dft", "energy_above_hull_meV_per_atom": 17, "magnetic_order": "none"}, "notes_on_the_results": {"notes": ["The same calculation in plain r²SCAN gives a mean of 50.57 eV. Part of that difference is the core's own, and alike in all of the element's crystals."]}, "run_times": {"this_property": ["HSE06 single point (12 atoms, 3×3×3 k-mesh): 30 s on 16 vCPUs (AMD EPYC).", "r²SCAN DFPT permittivity and Born charges with their ground state (12 atoms, 4×4×4 k-mesh, further k-points of its own for the field's response): 43 s on 16 vCPUs (AMD EPYC).", "pydefect, image-charge correction: 3 s on 4 vCPUs (AMD EPYC).", "HSE06 ΔSCF core-level binding energy from a ground state and a spin-polarised core-hole run, 2 runs (36 atoms, 9 k-points): 40 to 42 min each on 32 vCPUs (AMD EPYC).", "r²SCAN+rVV10 single point (12 atoms, 3×3×3 k-mesh): 13 s on 4 vCPUs (AMD EPYC).", "r²SCAN single point (12 atoms, 3×3×3 k-mesh): 12 s on 4 vCPUs (AMD EPYC).", "r²SCAN ΔSCF core-level binding energy from a ground state and a spin-polarised core-hole run, 2 runs (36 atoms, 9 k-points): 81 to 94 s each on 16 vCPUs (AMD EPYC).", "Together these used 45 vCPU-hours."]}}